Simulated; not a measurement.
{"formula": "Na2NpBr6", "space_group": "P4_2/mnm", "property": "altermagnetism and spin splitting", "method": {"name": "r²SCAN+U (U = 1 eV on Np)", "program": "dft", "known_error": "Its classing of a given order agreed with a second analysis for all 137 antiferromagnets in our tests, and r²SCAN overstated the largest splitting by 40% in the one metal that we set against photoemission (Yang et al., arXiv:2405.12575)."}, "notes": ["These values belong to the calculated collinear order, which may well not be the real one, and another order would have others.", "The remaining notes are on the crystal's structure and ground state.", "The moments on neptunium are the spins alone, without the orbital moment, which opposes the spin and is usually as large or larger. The real moments on neptunium, and their order, may be quite different, or they may vanish.", "r²SCAN+U can choose the wrong magnetic order, or give one to a crystal that really has none."], "caution": "Some of these results are doubtful; see the notes after them.", "values": {"is_altermagnet": true, "largest_spin_moment_within_a_sphere_μB": 2.99, "wave_type": "d", "mean_splitting_in_the_top_1_eV_of_filled_states_eV": 0.025, "mean_splitting_in_the_bottom_1_eV_of_empty_states_eV": 0.007, "largest_splitting_in_those_filled_states_eV": 0.139, "is_clearly_below_other_sorts_of_order": false, "best_other_order_less_best_altermagnet_meV_per_magnetic_atom": -0.2}, "structure": {"cell": {"a": 6.86, "c": 12.879}, "sites": [["Na", "4e", 0, 0, 0.3341], ["Np", "2a", 0, 0, 0], ["Br", "4f", 0.2866, 0.2866, 0], ["Br", "8j", 0.3047, 0.3047, 0.3425]], "relaxed_in": "r²SCAN+U (U = 1 eV on Np)", "starting_structure": "a calculated one from the Open Quantum Materials Database"}, "ground_state": {"method": "r²SCAN+U", "program": "dft", "energy_above_hull_meV_per_atom": 0, "magnetic_order": "antiferromagnetic", "kind_of_order_is_decided_in_this_method": false}, "notes_on_the_results": {"notes": ["In the calculated order, spins are parallel out to 6.86 Å, and opposed in all of the Np–Np pairs at 8.06 Å and in none at 9.70 Å. The real crystal's pattern can be another.", "It is an altermagnet, of d-wave type. No translation or inversion takes one spin's atoms to the other's, but a fourfold screw rotation does. So the two spins' bands are split, with a sign that changes across two surfaces through Γ. Of the orders that were searched, the best that isn't an altermagnet lies within 0.5 meV per Np of it, which is too close to rank. That compares the best order of each sort on the structure and k-points of the search's rougher runs, and so leaves out what each gains by relaxing. An order that alternates from cell to cell is no altermagnet. For each of the 5 distinct ways to double the cell, the one that is most like this order was also run, with no atom moved from this order's own relaxed structure. The lowest of those, which alternates across the (101) planes, lies within 0.5 meV per Np of it, which is too close to rank. The energy that is given for the best other order counts the lowest of the doubled cells too.", "The splittings leave out spin–orbit coupling, and are between each band and the same band of the other spin at its k-point. A mean splitting is over a mesh of 251 k-points that is skewed to keep off the planes where symmetry allows no splitting. The largest splitting found in the top 1 eV of the filled states is 0.14 eV, between −0.72 and −0.59 eV from the valence top, at a point near k = (0.3, 0.3, 0.42). Bands are paired in order of energy, which understates a splitting where they cross. Here k is in the reciprocal axes of the conventional cell.", "The remaining notes are on the crystal's structure and ground state.", "The magnetic order is undecided, since the lowest states are too close to rank with confidence."]}, "run_times": {"this_property": ["r²SCAN+U single point with band energies (18 atoms, 64 k-points, bands at 125 k-points, spin-polarised): 2.4 min on 16 vCPUs (Intel Xeon).", "r²SCAN+U single point, 6 runs (spin-polarised): from 31 s (18 atoms, 64 k-points) to 2.1 min (36 atoms, 32 k-points) on 16 vCPUs, summing to 9.5 min.", "Together these used 3.2 vCPU-hours."]}}